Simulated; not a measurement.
{"formula": "Y2MgRu2", "space_group": "C2/c", "property": "relaxed structure and formation energy", "method": {"name": "r²SCAN", "program": "dft", "known_error": "On alloys and other crystals with few anions or none in our tests, it missed measured formation enthalpies by 0.05 eV per atom and volumes by 1.5% on average. Its competing phases and elements may have used any of our builds. Put on one zero, their energies agreed within 0.13 meV per atom in nine of ten, but about one magnetic run in fifty ended in another state."}, "notes": ["A learned potential took the relaxation's first steps, and DFT finished it. No distortion of lower symmetry was looked for, except any that an order of spins or orbitals brings, so the crystal may be unstable against one.", "The hull is built from a list of measured and predicted phases of these elements, in the same method. Most of those were relaxed by a learned potential and then loosely by DFT, which in a few left the potential's cell as it was.", "In our tests the cohesive energies of 22 transition metals missed by 0.4 eV per atom on average, and a compound carries its elements' errors in proportion.", "The states at the Fermi level are averaged over about 0.1 eV.", "The formation energy is relative to hcp Y (ferromagnetic in r²SCAN, unlike the real metal; the moments lower that metal by about 40 meV per Y atom), hcp Mg and hcp Ru.", "The calculation leaves out spin–orbit coupling, which is strong on Ru, and can change or remove the moments, and with them the order and any gap."], "caution": "Some of these results are doubtful; see the notes after them.", "structure": {"cell": {"a": 9.987, "b": 5.483, "c": 8.108, "beta": 106.42}, "sites": [["Y", "8f", 0.1479, 0.1518, 0.1473], ["Mg", "4e", 0, 0.6379, 0.25], ["Ru", "8f", 0.1432, 0.3455, 0.5106]], "relaxed_in": "r²SCAN", "before_relaxation": {"source": "a calculated one from the Alexandria database", "space_group": "C2/c", "cell": {"a": 10.041, "b": 5.472, "c": 8.137, "beta": 106.56}, "sites": [["Y", "8f", 0.1466, 0.1584, 0.1469], ["Mg", "4e", 0, 0.646, 0.25], ["Ru", "8f", 0.1385, 0.3383, 0.5061]]}}, "values": {"formation_energy_eV_per_atom": -0.23, "energy_above_hull_meV_per_atom": 54, "cohesive_energy_eV_per_atom": 4.74, "band_gap_eV": 0.0, "states_at_fermi_level_per_eV_per_atom": 0.66, "unenhanced_sommerfeld_coefficient_mJ_per_K2_per_mol_of_atoms": 1.56, "density_g_per_cm3": 6.31, "volume_Å3_per_atom": 21.29, "magnetic_order": "ferromagnetic", "kind_of_order_is_decided_in_this_method": false, "net_moment_μB_per_formula_unit": 0.83, "dimensions_of_bonding": 3, "is_polar": false, "nearest_neighbours_Å": {"Ru–Ru": 2.43, "Mg–Ru": 2.72, "Y–Ru": 2.94}, "neighbours": {"Y": "6 Ru at 2.94 to 3.21 Å, 4 Mg at 3.27 to 3.39 Å and 5 Y at 3.54 to 3.78 Å", "Mg": "4 Ru at 2.72 Å and 8 Y at 3.27 to 3.39 Å", "Ru": "1 Ru at 2.43 Å, 2 Mg at 2.72 Å and 6 Y at 2.94 to 3.21 Å"}, "lowest_mixture_of_other_formulas": [{"formula": "Y2Mg2Ru", "space_group": "I4/mmm", "share_of_atoms": 0.4, "formation_energy_eV_per_atom": -0.246, "structure_is_by_analogy": true}, {"formula": "YRu2", "space_group": "P6_3/mmc", "share_of_atoms": 0.36, "formation_energy_eV_per_atom": -0.314, "structure_is_from": "the Materials Project"}, {"formula": "Y3MgRu2", "space_group": "P4/mmm", "share_of_atoms": 0.24, "formation_energy_eV_per_atom": -0.303, "structure_is_by_analogy": true}], "energy_above_that_mixture_meV_per_atom": 54}, "notes_on_the_results": {"notes": ["Another structure of this formula, one from Alexandria in space group Immm, lies 32 meV per atom below the crystal. That structure has a formation energy of −0.262 eV per atom and 21.2 Å³ per atom, and is listed with 5 atoms in its primitive cell. On its own mesh of k-points, that structure's gap is zero in r²SCAN.", "The magnetic order is undecided, since the lowest states are too close to rank with confidence. DFT often gives a metal weak moments that the real one lacks, so this one's may not be real."]}, "run_times": {"relaxation_and_ground_state": ["The learned potential PET-MAD, first guess at the structure, which DFT may not use (10 atoms): 11 s on 4 vCPUs (AMD EPYC).", "r²SCAN single point, 2 runs (10 atoms): 9 s (192 k-points, light settings) and 14 s (48 k-points, spin-polarised) on 4 vCPUs (AMD EPYC).", "r²SCAN single point, 9 runs (spin-polarised): from 16 s (10 atoms, 192 k-points, light settings) to 50 s (10 atoms, 405 k-points) on 16 vCPUs, summing to 4.2 min.", "r²SCAN relaxation (10 atoms, 192 k-points, spin-polarised, 6 steps): 33 s on 16 vCPUs (AMD EPYC).", "r²SCAN single point, 4 runs (spin-polarised, light settings): from 44 s (20 atoms, 96 k-points) to 77 s (10 atoms, 192 k-points) on 16 vCPUs, summing to 3.6 min.", "r²SCAN single point with band energies (10 atoms, 405 k-points, bands at 297 k-points, spin-polarised): 31 s on 16 vCPUs (AMD EPYC).", "Together these used 2.4 vCPU-hours."]}}